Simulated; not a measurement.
{"formula": "TeSe2", "space_group": "R-3m", "property": "point defect", "of": {"defect": "O on Se's site"}, "method": {"name": "r²SCAN+rVV10 supercell at one k-point, searched from several starting structures in PBEsol, corrected for its size, and set against HSE06's band edges", "program": "VASP 6.6.1, with our DFT code for the band edges and the permittivity, and pydefect 0.10.1 for the correction", "known_error": "This sort of defect wasn't checked systematically, but donors' levels deeper than 0.1 eV were 0.4 eV from measured ones on average, and anion vacancies' 0.6 eV; formation energies were 0.5 eV off for Schottky and Frenkel pairs, nearly all in halides, and a like calculation of neutral oxygen vacancies was 0.8 eV off."}, "notes": ["O₂ is taken as no richer than at 1000 K and 1 bar, and all else is at 0 K.", "An electron that might trap itself beside it wasn't sought. Only the nearest neighbours are listed, so longer bonds may be left out.", "The remaining notes are on the crystal's structure and ground state.", "The ground state's two gaps alone don't show whether spin–orbit coupling has inverted the bands.", "With spin–orbit coupling a gap in r²SCAN+rVV10 is usually too narrow, unless the bands are inverted, so it needn't be nearer the real one than the gap without."], "caution": "Some of these results are doubtful; see the notes after them.", "structure": {"cell": {"a": 3.937, "c": 18.792}, "sites": [["Te", "3a", 0, 0, 0], ["Se", "6c", 0, 0, 0.2448]], "relaxed_in": "r²SCAN+rVV10", "starting_structure": "a calculated one from the Alexandria database"}, "values": {"host_band_gap_eV": 0.41, "stable_charges": [0], "transition_levels": [], "formation_energy_with_fermi_level_at_valence_band_top_eV": {"+2": 1.41, "0": 0.73, "-1": 1.59, "-2": 2.2}, "formation_energy_with_fermi_level_in_mid_gap_eV": 0.73, "growth_for_these_energies": {"favours_the_defect": "most", "chemical_potentials_from_elements_at_0_K_eV": {"O": -1.67, "Se": 0.0}, "in_equilibrium_with": ["the phases into which the crystal would decompose, in its place", "elemental Se", "solid TeSe from the Materials Project", "solid TeO₂ from the Materials Project"]}}, "ground_state": {"method": "r²SCAN+rVV10", "program": "our DFT code", "energy_above_hull_meV_per_atom": 19, "magnetic_order": "none"}, "notes_on_the_results": {"notes": ["Charges from +2 to −2 were calculated, in a supercell of 48 atoms whose images lie 11.0 Å apart. There, at one mean-value k-point, away from Γ, VASP relaxed 20 defect structures with PBEsol, and then, with r²SCAN+rVV10, the best at each charge that the defect held. A relaxation stops, often at its first step in the second functional, once it is predicted to gain under 4 meV more in the first or 8 meV in the second, and that gain is counted. One that runs out of steps may have up to 50 meV left. The size correction (after Kumagai and Oba) uses a static permittivity of 10 to 165 by axis, from our DFT code's perturbation theory with r²SCAN. That functional gives this crystal a direct gap of only 0.25 eV, so the permittivity is a rough one, from a coarse k-mesh that avoids the points of high symmetry.", "Aligned by the mean electrostatic potential, HSE06's valence-band top lies 0.11 eV below r²SCAN+rVV10's, and its conduction-band bottom 0.08 eV above r²SCAN+rVV10's, whose gap is 0.22 eV with the supercell's settings. These values leave out spin–orbit coupling, which narrows the ground state's gap by 0.12 eV. Unless it is said below, a deep level stays put while those edges move, so its depth changes by that edge's shift.", "The defect is neutral at every Fermi level, with no level in the gap. No positive state was found to be stable in the gap (though the crossing (+2/0) lies only 0.34 eV inside the valence band). No negative state was found to be stable in the gap (though the crossing (0/−1) lies only 0.45 eV inside the conduction band).", "At a charge of 0, it has 3 Te at 2.01 to 2.76 Å, where Se had 3 Te at 2.82 Å, and lies 0.9 Å off the site.", "At a charge of −2 it or the atoms near it can rearrange, but the best such structure that was found misses being stable by 0.66 eV where it comes nearest: it has 3 Te at 2.04 to 2.99 Å, where Se had 3 Te at 2.82 Å, and lies 0.9 Å off the site.", "These energies put the crystal 15 meV per atom above its competing phases of other formulas, which is within the functional's error, so it is taken as level with them, which narrows the chemical potentials' range or fixes them.", "The remaining notes are on the crystal's structure and ground state.", "The crystal lies 19 meV per atom above another structure of this formula, one from the Materials Project in space group C2, whose strongest bonds, judged by their lengths, form chains.", "In r²SCAN+rVV10, a gap as narrow as this crystal's is often half the real one, or less."]}, "run_times": {"this_property": ["Our DFT code, r²SCAN single point, 2 runs (3 atoms): 6 s (108 k-points) and 6 s (500 k-points) on 4 vCPUs (AMD EPYC).", "Our DFT code, r²SCAN single point with band energies, 5 runs (3 atoms, 256 k-points): from 5 s (bands at 15 k-points) to 9 s (bands at 156 k-points) on 4 vCPUs (AMD EPYC), summing to 31 s.", "Our DFT code, HSE06 single point with band energies, 2 runs (3 atoms, 196 k-points, bands at 3 k-points): 26 to 27 s each on 16 vCPUs (AMD EPYC).", "Our DFT code, r²SCAN DFPT permittivity and Born charges with their ground state (3 atoms, 108 k-points): 91 s on 4 vCPUs (AMD EPYC).", "Our DFT code, r²SCAN DFPT Γ-point phonons with their ground state (3 atoms, 108 k-points): 2.6 min on 4 vCPUs (AMD EPYC).", "pydefect, finite-size charge corrections, 20 runs: 3 to 5 s each on 4 vCPUs (AMD EPYC), summing to 75 s.", "Its runs, timed or not, include those on the perfect crystal, and any on an element, but not those behind its hull of competing phases."]}}